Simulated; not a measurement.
{"formula": "SmAsSe", "space_group": "P4/nmm", "property": "phonon spectrum", "method": {"name": "harmonic phonons by finite displacements in r²SCAN", "program": "Our DFT code for the forces and phonopy 4.13 for the interpolation, with our own scripts for the force constants and sums", "known_error": "In our tests of r²SCAN, 11 of 136 crystals with a measured structure had an imaginary mode, and in 7 crystals whose lowest mode was at 20i to 73i cm⁻¹, VASP's lay within 9 cm⁻¹ of it."}, "notes": ["The force constants are from frozen waves at 8 distinct wavevectors, on a superlattice that is at least 11 Å across.", "The electrons are smeared by 0.15 eV, which weakens any anomaly that comes from the Fermi surface.", "The zone's boundary is listed only where a wave doubles the cell.", "In a metal an imaginary mode can depend on the functional: in our test on a compound without moments, one of about 70i cm⁻¹ in r²SCAN was a real 75 in PBEsol.", "The k-points can move a metal's low modes far: in our tests a denser mesh raised one by half in one metal, and made a large imaginary one real in another.", "The dispersion's lines are in the reciprocal axes of the conventional cell, and run from Γ up to the wave that doubles the primitive cell. A point with * is interpolated, which is least sure for the lowest branches, and can make a real mode imaginary.", "A negative frequency is an imaginary one.", "Our tests of these vibrations against measurement had no crystal with a partly filled 4f shell in the core.", "The remaining notes are on the crystal's structure and ground state.", "A real form can lie above another if it is made at high pressure or temperature. DFT can also misrank two forms, as r²SCAN puts rutile above anatase, and hcp Co above bcc.", "Sm is calculated as trivalent, with its 4f electrons held in the core, so their moment and levels are left out. Its PAW file is pslibrary's, regenerated with an added f projector that was set by agreement with VASP.", "Sm's empty 4f level may really lie below the conduction band, and narrow the gap."], "caution": "Some of these results are doubtful; see the notes after them.", "structure": {"origin_choice": 2, "cell": {"a": 3.957, "c": 8.933}, "sites": [["Sm", "2c", 0.25, 0.25, 0.278], ["As", "2a", 0.75, 0.25, 0], ["Se", "2c", 0.25, 0.25, 0.625]], "relaxed_in": "r²SCAN", "starting_structure": "a calculated one from the Materials Project"}, "values": {"has_imaginary_modes": true, "most_imaginary_frequency_cm-1": -230, "most_imaginary_at": "Z", "highest_frequency_cm-1": 193, "optical_frequencies_at_gamma_cm-1": [-225, -225, 70, 70, 81, 81, 119, 129, 148, 153, 157, 166, 166, 181, 181], "frequencies_at_zone_boundary_cm-1": {"Z": [-230, -230, 44, 44, 44, 44, 71, 78, 87, 87, 129, 150, 157, 165, 165, 171, 180, 180], "M": [45, 45, 98, 98, 99, 99, 100, 100, 115, 115, 130, 130, 144, 144, 173, 173, 192, 192], "A": [46, 46, 100, 100, 102, 102, 106, 106, 108, 108, 131, 131, 142, 142, 174, 174, 191, 191], "R": [85, 85, 100, 100, 120, 120, 134, 134, 145, 145, 158, 158, 162, 162, 166, 166, 191, 191], "X": [87, 87, 100, 100, 122, 122, 134, 134, 143, 143, 158, 158, 159, 159, 167, 167, 192, 192]}, "dispersion_cm-1": {"(ζ, 0, 0)": {"ζ = 0": [-225, -225, 0, 0, 0, 70, 70, 81, 81, 119, 129, 148, 153, 157, 166, 166, 181, 181], "ζ = 1/8*": [-198, -195, 26, 33, 52, 73, 83, 89, 90, 121, 131, 147, 149, 157, 165, 173, 179, 183], "ζ = 1/4*": [-119, -103, 52, 64, 84, 91, 105, 106, 110, 129, 139, 144, 149, 157, 163, 174, 185, 188], "ζ = 3/8*": [71, 81, 89, 94, 103, 115, 121, 125, 130, 137, 143, 152, 158, 160, 163, 165, 190, 193], "ζ = 1/2": [87, 87, 100, 100, 122, 122, 134, 134, 143, 143, 158, 158, 159, 159, 167, 167, 192, 192]}, "(ζ, ζ, 0)": {"ζ = 0": [-225, -225, 0, 0, 0, 70, 70, 81, 81, 119, 129, 148, 153, 157, 166, 166, 181, 181], "ζ = 1/8*": [-191, -145, 36, 38, 74, 79, 87, 91, 98, 127, 132, 145, 147, 156, 167, 176, 181, 182], "ζ = 1/4": [-108, 66, 69, 95, 97, 98, 116, 118, 136, 138, 144, 145, 146, 151, 170, 176, 183, 187], "ζ = 3/8*": [20, 82, 88, 89, 101, 106, 110, 118, 128, 133, 136, 140, 146, 148, 172, 174, 187, 190], "ζ = 1/2": [45, 45, 98, 98, 99, 99, 100, 100, 115, 115, 130, 130, 144, 144, 173, 173, 192, 192]}, "(0, 0, ζ)": {"ζ = 0": [-225, -225, 0, 0, 0, 70, 70, 81, 81, 119, 129, 148, 153, 157, 166, 166, 181, 181], "ζ = 1/8*": [-225, -225, 11, 11, 20, 67, 67, 83, 83, 114, 129, 148, 154, 160, 166, 166, 181, 181], "ζ = 1/4*": [-228, -228, 23, 23, 40, 61, 61, 85, 85, 104, 129, 149, 155, 165, 166, 166, 181, 181], "ζ = 3/8*": [-230, -230, 34, 34, 53, 53, 58, 87, 87, 90, 129, 150, 156, 165, 165, 169, 180, 180], "ζ = 1/2": [-230, -230, 44, 44, 44, 44, 71, 78, 87, 87, 129, 150, 157, 165, 165, 171, 180, 180]}}, "density_of_states": {"bin_width_cm-1": 10, "percent_of_modes": [0, 0, 0, 1, 1, 2, 2, 4, 6, 7, 7, 5, 8, 10, 10, 7, 7, 7, 8, 2], "percent_imaginary": 4.3}, "mean_frequency_cm-1": null, "zero_point_energy_meV_per_atom": null, "vibrational_entropy_J_per_K_mol_atoms": null, "isochoric_heat_capacity_J_per_K_mol_atoms": null}, "ground_state": {"method": "r²SCAN", "program": "our DFT code", "energy_above_hull_meV_per_atom": 35, "magnetic_order_without_4f_moments": "none"}, "notes_on_the_results": {"notes": ["The imaginary modes weren't calculated again with more k-points, although too few can make one where the bands are steep.", "There are imaginary modes at 4 of the 8 wavevectors that were calculated. The lowest calculated mode is 230i cm⁻¹ at Z. It has 100% of its kinetic energy on As, and moves the atoms mostly perpendicular to c. As moves furthest. So the crystal, as calculated, would distort at 0 K, unless zero-point motion prevents it. Heat can make such a structure stable, which harmonic phonons can't show.", "The sums over the modes don't count as values, since they need every mode to be real. With every imaginary mode, which is 4.3% of all, taken as a real one of the same size, the sums over the zone give a mean frequency of 129 cm⁻¹, a zero-point energy of 24.1 meV per atom, and at 298 K an entropy of 38.6 and a heat capacity of 24.1 J/(K·mol of atoms).", "It's calculated as a metal, without LO–TO splitting, so if the real crystal has a gap, the top of each band of modes may be too low.", "The remaining notes are on the crystal's structure and ground state.", "The crystal lies 35 meV per atom above another structure of this formula, one from the Materials Project in space group Pnma."]}, "run_times": {"this_property": ["Our DFT code, r²SCAN single point (6 atoms, 1,024 k-points): 19 s on 4 vCPUs (Intel Xeon).", "Our DFT code, r²SCAN single point, 25 runs: from 30 s (6 atoms, 1,024 k-points) to 4.7 min (24 atoms, 256 k-points) on 16 vCPUs, summing to 39 min.", "phonopy, phonon spectrum and thermal properties from given force constants (6 atoms): 1 s on 4 vCPUs (Intel Xeon).", "phonopy, phonon density of states from given force constants (6 atoms): 2 s on 4 vCPUs (Intel Xeon).", "phonopy, phonon dispersion from given force constants (6 atoms): 1 s on 4 vCPUs (Intel Xeon).", "Together these used 10 vCPU-hours."]}}